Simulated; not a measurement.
{"formula": "LaCuSnS3", "space_group": "P2_1/m", "property": "spin–orbit splittings at the band edges", "method": {"name": "r²SCAN with spin–orbit coupling", "program": "dft", "known_error": "In our tests on 11 semiconductors with no atom heavier than tellurium, r²SCAN's split-off energies were typically 5% under the measured ones (in Carrier and Wei, arXiv:cond-mat/0403409), while its gaps are usually too narrow, and its spin splittings have had only one test against measurement (Sakano et al., arXiv:1205.3005)."}, "notes": ["The bands, and so the gap, were made self-consistent with spin–orbit coupling, with no atom moved.", "The crystal has an inversion, which with time reversal keeps every level twofold, so no band's spins are split.", "Coordinates of k are in the reciprocal axes of the conventional cell.", "The remaining notes are on the crystal's structure and ground state.", "r²SCAN puts Cu's and Ag's filled d levels too high, so such a compound's gap is typically 0.6 to 1.1 eV too narrow, and can close."], "caution": "The crystal's structure or ground state is in some doubt; see the notes after the results.", "structure": {"cell": {"a": 8.456, "b": 4.013, "c": 8.583, "beta": 99.42}, "sites": [["La", "2e", 0.1612, 0.25, 0.1914], ["Cu", "2e", 0.5839, 0.25, 0.5761], ["Sn", "2e", 0.6672, 0.25, 0.2013], ["S", "2e", 0.0912, 0.25, 0.8424], ["S", "2e", 0.3029, 0.25, 0.5063], ["S", "2e", 0.608, 0.25, 0.8624]], "relaxed_in": "r²SCAN", "starting_structure": "a calculated one from the Open Quantum Materials Database"}, "values": {"r²SCAN_gap_without_the_coupling_eV": 0.92, "r²SCAN_gap_with_the_coupling_eV": 0.91, "valence_top_at": "zone-boundary point k = (0, 0, 0.5)", "conduction_bottom_at": "Γ", "valence_spin_splitting_meV": 0, "valence_spin_splitting_coefficient_α_eV_Å": 0, "conduction_spin_splitting_meV": 0, "conduction_spin_splitting_coefficient_α_eV_Å": 0}, "ground_state": {"method": "r²SCAN", "program": "dft", "energy_above_hull_meV_per_atom": 130, "magnetic_order": "none"}, "notes_on_the_results": {"notes": ["Without the coupling, neither edge is a threefold level that lies clear of the other bands, so no split-off energy is given.", "The remaining notes are on the crystal's structure and ground state.", "The crystal's relaxation moved far from the starting structure."]}, "run_times": {"this_property": ["r²SCAN+SOC single point with band energies (12 atoms, 60 k-points, with a search for the band edges over many further k-points): 21 s on 16 vCPUs (Intel Xeon)."]}}